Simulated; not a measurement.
{"formula": "NbV3O10", "space_group": "P-4m2", "property": "refractive index and optical absorption", "method": {"name": "r²SCAN+rVV10 by independent particles, moved to HSE06's gap, without excitons, local fields, phonons or spin–orbit coupling", "program": "dft", "known_error": "In our tests on 54 crystals with direct gaps over 1.2 eV, it missed the refractive index measured below the gap by 3% on average, while Abbe numbers were about a quarter too high, and absorption near the edge was often only half the measured."}, "notes": ["Local fields would lower the index and the absorption most for light polarised perpendicular to its layers. In our tests on four layered semiconductors, that index less the one within the layers was 0.2 to 0.6 too high, so a large birefringence may be half the real one, and a small one many times too small or of the wrong sign.", "The onsets share the error of HSE06's gap. In our tests on 25 oxides of early transition metals to which it gave 2 to 4 eV, HSE06 missed the measured gap, mostly an edge of absorption, by 0.4 eV on average, and was usually too wide.", "The remaining notes are on the crystal's structure and ground state.", "The gap in r²SCAN+rVV10 is typically 20 to 30% too narrow, by our tests."], "values": {"refractive_index_at_long_wavelengths": 2.27, "electronic_permittivity": 5.16, "refractive_index_at_589_nm": 2.39, "refractive_index_at_589_nm_by_polarisation": {"across c": 2.46, "along c": 2.23}, "birefringence_at_long_wavelengths": 0.172, "birefringence_at_589_nm": 0.234, "abbe_number": null, "onset_of_direct_absorption_at_1_per_μm_eV": 3.08, "onset_above_band_gap_eV": 0.47, "onset_of_direct_absorption_at_10_per_μm_eV": 3.9, "direct_absorption_at_589_nm_per_μm": 0, "efficiency_of_an_ideal_solar_cell_0.5_μm_thick_by_direct_absorption_percent": 4.1}, "structure": {"cell": {"a": 6.606, "c": 4.111}, "sites": [["Nb", "1a", 0, 0, 0], ["V", "1b", 0.5, 0.5, 0], ["V", "2g", 0, 0.5, 0.1527], ["O", "2g", 0, 0.5, 0.7663], ["O", "4j", 0.2278, 0, 0.7417], ["O", "4k", 0.2836, 0.5, 0.2299]], "relaxed_in": "r²SCAN+rVV10", "starting_structure": "a calculated one from the Materials Project"}, "ground_state": {"method": "r²SCAN+rVV10", "program": "dft", "energy_above_hull_meV_per_atom": 94, "magnetic_order": "none"}, "notes_on_the_results": {"notes": ["Every transition is moved up by 1.10 eV, which makes the least direct gap 2.61 eV, as in HSE06. That is also its band gap.", "The transition across r²SCAN+rVV10's least direct gap, at Γ, is forbidden or nearly so: its Kane energy 2|p|²/m is under 0.01 eV. The first transition at that point whose mean Kane energy is 1 eV or more lies 2.07 eV higher.", "Direct absorption that is under 1 per μm, but can still matter in a thick piece, begins at the least direct gap of 2.61 eV.", "Some polarisation reaches 1 per μm at 3.05 eV, and at 3.29 eV all of them do, a spread of 0.24 eV. By axis, it is first reached at 3.05 eV across c and 3.29 eV along c.", "Up to 10 eV, the mean ε₂, smoothed, has peaks of 8.5 at 4.7 eV, 5.8 at 5.8 eV and 5.8 at 8.4 eV.", "The mean index rises by 0.1023 from 656 to 486 nm, for an Abbe number of 13.6, which doesn't count, since the crystal absorbs at or near those wavelengths.", "Sunlight (AM1.5G) offers 4.9 mA/cm² above the band gap of 2.61 eV, of which a film 500 nm thick on a mirror, with no reflection at its front, absorbs 1.9. With only the radiative loss of a perfect absorber with that gap, a film's efficiency would be 4.1%."]}, "run_times": {"this_property": ["HSE06 single point with band energies (14 atoms, 54 k-points, bands at 4 k-points): 17 s on 16 vCPUs (AMD EPYC).", "r²SCAN+rVV10 single point with independent-particle optics, 2 runs (14 atoms, 90 k-points): 20 s (1 k-point for the optics, 40 empty bands) and 2.4 min (61 empty bands) on 4 vCPUs (AMD EPYC).", "Together these used 15 vCPU-minutes."]}}